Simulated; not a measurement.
{"formula": "BaTc(PO4)2", "space_group": "C2/m", "property": "band gap", "method": {"name": "HSE06, without phonons or spin–orbit coupling", "program": "dft", "known_error": "In our one test on a magnet of a 4d or 5d metal HSE06's gap was about 2 eV wider than the measured one, and in 44 magnetic insulators of 3d metals it missed by 0.7 eV on average."}, "notes": ["Whether the gap is direct is judged in the zone of the magnetic cell, which is twice as large as the crystal's primitive cell and folds its bands.", "Excitations within a partly filled d shell can absorb light far below this gap.", "The remaining notes are on the crystal's structure and ground state.", "r²SCAN can choose the wrong magnetic order, or give one to a crystal that really has none."], "values": {"band_gap_eV": 3.37, "gap_type": "indirect", "least_direct_gap_eV": 3.4}, "structure": {"cell": {"a": 8.194, "b": 5.236, "c": 7.821, "beta": 94.58}, "sites": [["Ba", "2a", 0, 0, 0], ["Tc", "2c", 0, 0, 0.5], ["P", "4i", 0.3705, 0, 0.7058], ["O", "4i", 0.2378, 0, 0.5573], ["O", "4i", 0.3139, 0, 0.8852], ["O", "8j", 0.0203, 0.2598, 0.3134]], "relaxed_in": "r²SCAN", "starting_structure": "a calculated one from the Open Quantum Materials Database"}, "ground_state": {"method": "r²SCAN", "program": "dft", "energy_above_hull_meV_per_atom": 0, "band_gap_eV": 1.97, "magnetic_order": "antiferromagnetic"}, "run_times": {"this_property": ["HSE06 single point (24 atoms, 32 k-points, spin-polarised): 34 s on 16 vCPUs (AMD EPYC)."]}}